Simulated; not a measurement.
{"formula": "Pr2O2Te", "space_group": "I4/mmm", "property": "point defect", "of": {"defect": "F on O's site"}, "method": {"name": "HSE06 supercell at one k-point, with the atoms held where r²SCAN left them after a search in PBEsol, and corrected for its size", "program": "VASP 6.6.1, with our DFT code for the band gap and the permittivities, and pydefect 0.10.1 for the correction"}, "notes": ["Charges from +1 to −1 were calculated, in a supercell of 60 atoms whose images lie 11.6 Å apart. There, at one mean-value k-point, away from Γ, VASP relaxed nine defect structures with PBEsol, and then, with r²SCAN, the best at each charge that the defect held. A relaxation stops, often at its first step in the second functional, once it is predicted to gain under 4 meV more in the first or 8 meV in the second, and that gain is counted. One that runs out of steps may have up to 50 meV left. The size correction (after Kumagai and Oba) uses a static permittivity of 14 to 23 by axis.", "Only the nearest neighbours are listed, so longer bonds may be left out.", "A shallow level's depth isn't the hybrid's own, since the model takes its mass and permittivity from the study in r²SCAN.", "The remaining notes are on the crystal's structure and ground state.", "Pr is calculated as trivalent, with its 4f electrons held in the core, so their moment and levels are left out. Its PAW file is pslibrary's, regenerated with an added f projector that was set by agreement with VASP.", "Pr's filled 4f level can really lie above the anions' bands, and narrow the gap greatly.", "The gap in r²SCAN is usually too narrow, unless a real 4f level lies inside it.", "With spin–orbit coupling a gap in r²SCAN is usually too narrow, so it needn't be nearer the real one than the gap without.", "The ground state's values with spin–orbit coupling are our DFT code's without it, plus the changes that VASP finds in r²SCAN, since our DFT code can't add it with our PAW files that hold 4f electrons in the core."], "caution": "Some of these results are doubtful; see the notes after them.", "structure": {"cell": {"a": 4.097, "c": 13.063}, "sites": [["Pr", "4e", 0, 0, 0.3406], ["O", "4d", 0, 0.5, 0.25], ["Te", "2a", 0, 0, 0]], "relaxed_in": "r²SCAN", "starting_structure": "a measured one from the Crystallography Open Database"}, "values": {"host_band_gap_eV": 2.36, "stable_charges": [1, 0], "transition_levels": [{"charges": "+1/0", "above_valence_band_eV": 2.29, "below_conduction_band_eV": 0.07, "kind": "shallow donor"}]}, "ground_state": {"method": "r²SCAN", "program": "our DFT code", "energy_above_hull_meV_per_atom": 0, "magnetic_order_without_4f_moments": "none"}, "notes_on_the_results": {"notes": ["VASP then ran HSE06 on two of the defect's structures and on the perfect cell, with the atoms held. Those are the states that were stable in r²SCAN or might become so, and the hybrid hasn't tested any other charge. The valence-band top is the perfect cell's highest level, moved by r²SCAN's step from its k-point to the true top, and the gap of 2.4 eV is HSE06's by our DFT code. These values leave out spin–orbit coupling, which narrows the ground state's gap by 0.12 eV. The 4f electrons of Pr are held in the core, so any band edge, level or trapping that they would bring is left out.", "As the Fermi level rises through the gap, the defect's charge goes from +1 to 0. (+1/0) is shallow: no deeper state of its electron was found, and a hydrogen-like model with a calculated band mass of 2 free-electron masses binds it by roughly 0.074 eV. No negative state was found to be stable in the gap.", "Counting from the valence-band top, the study from r²SCAN's energies, in the same gap, has (+1/0) shallow, about 0.074 eV from the conduction-band bottom by a hydrogen-like model.", "At a charge of +1, it has 4 Pr at 2.48 Å and 4 O at 2.85 Å, where O had 4 Pr at 2.37 Å and 4 O at 2.90 Å.", "In HSE06 some of the charge is in a band at a charge of 0, so that state is left out.", "At a charge of −1 the extra electrons spread widely from each of the search's usual starting structures that settled in PBEsol, whose conduction band lies too low. So three distorted starting structures were relaxed again at a k-point where that band lies 0.09 eV higher. None gave a settled structure with those electrons localised in the gap. A DX centre isn't ruled out.", "These further numbers aren't settled. A state at a charge of 0 isn't counted, since some of the charge is in a band. If it is counted, then by HSE06's own states, at +1 and 0, (+1/0) lies 0.18 eV below the conduction-band bottom. The energy of so spread an electron depends on the cell. At its one k-point, the perfect crystal's lowest empty level lies 0.03 eV above the conduction-band bottom, and the electron gains up to 0.10 eV by exchange with itself.", "The remaining notes are on the crystal's structure and ground state.", "The ground state's band edges weren't searched for again with spin–orbit coupling, so its gap with that may be too wide."], "on_the_method": {"known_error": "Twenty donors' levels were 0.13 eV from measured ones on average, but the eight deeper than 0.1 eV were 0.3 off and the worst 1.2."}}, "run_times": {"this_property": ["Our DFT code, r²SCAN single point (5 atoms, 100 k-points): 9 s on 4 vCPUs (Intel Xeon).", "Our DFT code, HSE06 single point with band energies (5 atoms, 147 k-points, bands at 4 k-points): 44 s on 16 vCPUs (AMD EPYC).", "Our DFT code, r²SCAN single point with band energies (5 atoms, 147 k-points, bands at 4 k-points): 11 s on 4 vCPUs (Intel Xeon).", "Our DFT code, r²SCAN DFPT Γ-point phonons, permittivity and Born charges with their ground state (5 atoms, 147 k-points, 256-point k-mesh for the field's response in a reduced basis, 1,872-point k-mesh for the sum of the electric susceptibility): 3.2 min on 4 vCPUs (Intel Xeon).", "pydefect, finite-size charge corrections, 10 runs: 2 to 3 s each on 4 vCPUs, summing to 25 s.", "Its runs, timed or not, include those on the perfect crystal, and the semilocal search for the defect's structures."]}}